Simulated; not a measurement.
{"formula": "Co6Al19", "space_group": "C2/m", "property": "plasma frequency and Fermi velocity", "method": {"name": "r²SCAN", "program": "The DFT code and BoltzTraP2 26.3.1", "known_error": "In our tests on 28 metals, its plasma frequencies missed the measured ones by 13% in the median and were mostly too high, most of all in the magnets Fe and FeSn, at 1.7 and 2.6 times the measured."}, "notes": ["BoltzTraP2 interpolated the bands from 4836 irreducible k-points. The sums over the Fermi surface are at 300 K, without spin–orbit coupling. The plasma frequency is Drude's, unscreened. All electrons are taken to have one mean free path λ, which isn't calculated. Correlations that make electrons heavier are left out.", "The remaining notes are on the crystal's structure and ground state.", "r²SCAN puts the magnetic metals Cr, Fe and Co too low in energy beside many of their compounds, so one that has been made can seem unstable, most of all where that element is among its competing phases."], "structure": {"cell": {"a": 15.042, "b": 8.053, "c": 12.328, "beta": 108.42}, "sites": [["Co", "4i", 0.081, 0, 0.3804], ["Co", "4i", 0.091, 0, 0.9842], ["Co", "4i", 0.3919, 0, 0.6319], ["Co", "4i", 0.4002, 0, 0.9836], ["Co", "8j", 0.1749, 0.224, 0.7198], ["Al", "4g", 0, 0.2493, 0], ["Al", "4i", 0.0666, 0, 0.1733], ["Al", "4i", 0.0778, 0, 0.5797], ["Al", "4i", 0.0895, 0, 0.7847], ["Al", "4i", 0.2337, 0, 0.5215], ["Al", "4i", 0.2431, 0, 0.9733], ["Al", "4i", 0.2888, 0, 0.7633], ["Al", "4i", 0.3215, 0, 0.2728], ["Al", "4i", 0.4733, 0, 0.8315], ["Al", "8j", 0.0074, 0.2784, 0.6688], ["Al", "8j", 0.1295, 0.2847, 0.8907], ["Al", "8j", 0.1291, 0.3039, 0.523], ["Al", "8j", 0.1781, 0.2235, 0.3361], ["Al", "8j", 0.1852, 0.2221, 0.1136]], "relaxed_in": "r²SCAN", "starting_structure": "a calculated one from the Materials Project"}, "values": {"plasma_frequency_eV": 2.54, "rms_fermi_velocity_1e5_m_per_s": 3.59, "resistivity_times_mean_free_path_1e-16_ohm_m2": 29.5, "lowest_plasma_frequency_eV": 1.95, "highest_plasma_frequency_eV": 3.28, "resistivity_times_mean_free_path_along_best_axis_1e-16_ohm_m2": 19.1, "resistivity_times_mean_free_path_along_worst_axis_1e-16_ohm_m2": 45.2}, "ground_state": {"method": "r²SCAN", "program": "dft", "energy_above_hull_meV_per_atom": 9, "magnetic_order": "none"}, "notes_on_the_results": {"notes": ["The plasma frequency is 3.28 eV along b, 2.18 at 4° from c and 1.95 at 4° from the normal to the bc plane, with a root mean square of 2.54. On their own k-mesh, these sums have 0.27 states per eV and atom at the Fermi level.", "The resistivity times λ is 19.1 × 10⁻¹⁶ Ω m² along b, 36.4 at 2° from c and 45.2 at 2° from the normal to the bc plane, with a harmonic mean of 29.5."]}, "run_times": {"this_property": ["r²SCAN single point with band energies, 24 runs (50 atoms, 72 k-points): from 31 s (bands at 35 k-points) to 2.4 min (bands at 483 k-points) on 16 vCPUs (AMD EPYC), summing to 42 min.", "BoltzTraP2, band interpolation and Boltzmann transport, 5 runs (50 atoms): from 3 s (11 bands, 35 irreducible k-points) to 13 s (12 bands, 1,691 irreducible k-points) on 4 vCPUs (AMD EPYC), summing to 31 s.", "BoltzTraP2, band interpolation and Boltzmann transport (50 atoms, 12 bands, 4,836 irreducible k-points): 61 s on 32 vCPUs (Intel Xeon).", "Together these used 12 vCPU-hours."]}}